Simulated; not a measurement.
{"title": "The residual resistivity of Ru (hcp) with I on sites of Ru, 3.1 for each 100 of all its sites", "composition, at.%": {"Ru": 96.9, "I": 3.1}, "the perfect crystal": "Ru (hcp), P6_3/mmc (194)", "series": ["The residual resistivity of Ru (hcp) with I on sites of Ru", "The residual resistivity of Ru (hcp) with defects, about 3 for each 100 of all the crystal's sites", "The residual resistivity of metals with I on sites of the host, about 3 for each 100 of all the crystal's sites"], "method": "The Kubo–Greenwood formula, summed by our own script on the levels and velocities of plane-wave PAW DFT in VASP 6.6.1, in r²SCAN, PBEsol and LDA, all on structures that PBEsol relaxed at 400 eV on 2×2×2 k-points. Each method has one self-consistent run on each cell, on 8 other inequivalent k-points, at 400 eV, with a Gaussian smearing of 0.1 eV and the PBE PAW datasets Ru and I. The runs have no spin, and no moments were tried. A periodic cell conducts perfectly by itself, so each one's conductivity, as a mean over directions, was summed with an added scattering rate η of 0.1 to 0.5 eV (a Lorentzian's half width), and fitted to 1/(ρ + aη) + cη. The result is the cells' mean ρ, and the extrapolation is our own. The atoms are at rest, so it leaves out phonons, as well as grain boundaries, surfaces, spin–orbit coupling and localisation beyond the cell.", "structures found by": "Three supercells of different shapes each had 192 Ru sites. In each, 6 random Ru atoms were replaced by I. Each cell was shaken and relaxed on the learned potential PET-MAD, and PBEsol then relaxed its atoms and its cell. The disorder is frozen in, and wasn't annealed. We didn't calculate whether the crystal would hold so much, or would hold it in this form, so a real film may instead have other defects, clusters or a second phase.", "our tests": "We compared about 680 of our results with about 3 defects for each 100 sites, in PBEsol, with the dilute limit by another method and program, which they needn't match exactly. In hosts with ample carriers, about 530 defects with no spin gave a median of 0.99 times that limit, with four fifths between 0.78 and 1.22 times, and all between 0.3 and 2.5. Another 70 weak scatterers, whose limit is under 5 µΩ·cm, gave 0.8 to 2.3 times, and 34 that were run with spin 0.2 to 1.9. In semimetals and other hosts with few carriers, 46 gave 0.1 to 3.3 times. That leaves out the cases that we call unresolved and ten whose guests lay in another place, and no larger amount was compared. The functionals share these errors, so their spread is no bound on them.", "lab check": "This method narrowly passed its lab check on crystals. r²SCAN (or PBEsol, for three with moments) was off by a factor of 1.32 on average, where our limit for passing is 1.35, against the measured residual resistivities of 21 crystals with 2 to 26% of vacancies or solutes. It gave 0.6 to 1.3 times the measured value, but 3.5 times for one nitride whose perfect crystal is unstable. It put in the right order all ten pairs that differ only in amount, and whose measured values differ by over 20%. None had interstitials or exchanged atoms, and none was of NiAl, TiN, Ru, Mo, Rh or Ir.", "results": {"r²SCAN": {"the residual resistivity, in µΩ·cm": 31.0, "the same from each cell alone, µΩ·cm": [30.0, 30.6, 32.3], "the same from η of 0.2 to 0.6 eV, µΩ·cm": 31.8, "the same for the perfect crystal, which should give zero, µΩ·cm": 0.3, "states at the Fermi level, per eV and atom": 0.79, "the perfect crystal's states there": 0.83}, "PBEsol": {"the residual resistivity, in µΩ·cm": 31.1, "the same from each cell alone, µΩ·cm": [30.1, 30.8, 32.3], "the same from η of 0.2 to 0.6 eV, µΩ·cm": 31.9, "the same for the perfect crystal, which should give zero, µΩ·cm": 0.3, "states at the Fermi level, per eV and atom": 0.82, "the perfect crystal's states there": 0.85}, "LDA": {"the residual resistivity, in µΩ·cm": 30.7, "the same from each cell alone, µΩ·cm": [29.8, 30.4, 32.0], "the same from η of 0.2 to 0.6 eV, µΩ·cm": 31.6, "the same for the perfect crystal, which should give zero, µΩ·cm": 0.3, "states at the Fermi level, per eV and atom": 0.82, "the perfect crystal's states there": 0.86}}, "the methods' range, as % of their mean": 1, "the resistivity over the number of defects for each 100 of all the sites, µΩ·cm": {"r²SCAN": 9.9, "PBEsol": 10, "LDA": 9.8}, "each element's rough share of the states at the Fermi level within the atoms' spheres, in r²SCAN, %": {"Ru": 99, "I": 1}, "the relaxed cells, in PBEsol": {"density, g/cm³": 12.6, "the perfect crystal's density, g/cm³": 12.7, "swelling over the perfect crystal with as many sites, % by volume (unsure by 0.5 points or more)": 1.8, "the largest principal strain of any cell against the perfect crystal, at equal volumes, % (unsure by up to 2 points)": 0.2, "rms move of the atoms from their sites, Å": 0.06, "shortest and typical distance from an atom of the first element to the nearest of the second, Å": {"I–I": [3.0, 3.82], "I–Ru": [2.54, 2.67], "Ru–Ru": [2.53, 2.6]}}, "the first cell": {"vectors, Å": [[5.398, -9.355, -8.543], [10.794, 0.003, 8.539], [-5.4, -9.352, 8.539]], "atoms, Å": [["Ru", 1.35, -14.8, 1.06], ["Ru", 2.7, -15.57, 3.16], ["Ru", 0.0, -12.48, 1.05], ["Ru", 1.35, -13.25, 3.19], ["Ru", 0.0, -12.46, 5.3], ["Ru", 1.34, -13.24, 7.44], ["Ru", -1.34, -10.14, 5.32], ["Ru", 0.0, -10.91, 7.46], ["Ru", -2.71, -7.77, 5.34], ["Ru", -1.35, -8.57, 7.45], ["Ru", 2.7, -17.13, 1.03], ["Ru", 4.02, -17.84, 3.18], ["Ru", 4.04, -14.79, 5.31], ["Ru", 5.4, -15.58, 7.46], ["Ru", 2.69, -12.46, 1.07], ["Ru", 4.04, -13.25, 3.2], ["Ru", 2.71, -12.46, 5.34], ["Ru", 4.06, -13.24, 7.45], ["Ru", 1.37, -10.21, 1.07], ["Ru", 2.7, -10.92, 3.22], ["Ru", 1.35, -10.15, 5.34], ["Ru", 2.72, -10.91, 7.45], ["Ru", 1.38, -10.1, 9.53], ["Ru", 2.79, -10.87, 11.67], ["Ru", 1.38, -8.6, 3.27], ["Ru", -0.01, -7.8, 5.34], ["Ru", 1.35, -8.56, 7.46], ["Ru", 0.0, -7.78, 9.58], ["Ru", 1.38, -8.49, 11.73], ["Ru", -1.37, -5.45, 5.36], ["Ru", -0.01, -6.24, 7.48], ["Ru", 4.05, -14.81, 1.06], ["Ru", 5.4, -15.57, 3.2], ["Ru", 2.69, -12.47, -3.21], ["Ru", 4.05, -13.26, -1.04], ["Ru", 6.75, -14.79, 5.34], ["Ru", 8.1, -15.58, 7.46], ["Ru", 5.39, -12.49, 1.1], ["Ru", 6.75, -13.25, 3.2], ["Ru", 5.4, -12.47, 5.34], ["Ru", 6.75, -13.25, 7.47], ["Ru", 5.41, -12.46, 9.57], ["Ru", 6.76, -13.24, 11.71], ["Ru", 3.97, -10.13, -3.21], ["Ru", 5.33, -10.99, -1.01], ["Ru", 4.04, -10.14, 1.09], ["Ru", 5.39, -10.92, 3.22], ["Ru", 4.05, -10.14, 5.34], ["Ru", 5.4, -10.91, 7.47], ["Ru", 4.06, -10.12, 9.57], ["Ru", 5.39, -10.89, 11.71], ["Ru", 2.7, -7.79, -3.24], ["Ru", 3.98, -8.58, -1.09], ["Ru", 2.76, -7.8, 1.09], ["Ru", 4.04, -8.6, 3.24], ["Ru", 2.7, -7.8, 5.36], ["Ru", 4.05, -8.57, 7.47], ["Ru", 2.7, -7.78, 9.59], ["Ru", 4.05, -8.56, 11.72], ["Ru", 8.1, -17.13, 5.34], ["Ru", 9.45, -17.92, 7.48], ["Ru", 1.4, -5.44, 1.12], ["Ru", 2.71, -6.24, 3.23], ["Ru", 1.35, -5.46, 5.37], ["Ru", 2.7, -6.24, 7.49], ["Ru", 6.74, -14.81, 1.07], ["Ru", 8.09, -15.59, 3.21], ["Ru", -0.04, -3.12, 1.12], ["Ru", 1.34, -3.9, 3.2], ["Ru", 5.35, -12.56, -3.19], ["Ru", 6.74, -13.24, -1.04], ["Ru", 9.43, -14.8, 9.59], ["Ru", -0.01, -15.56, 3.15], ["Ru", 8.09, -12.47, 5.34], ["Ru", 9.44, -13.25, 7.46], ["Ru", 8.1, -12.46, 9.59], ["Ru", -1.34, -13.25, 3.17], ["Ru", 6.74, -10.19, 1.14], ["Ru", 8.11, -10.92, 3.22], ["Ru", 6.74, -10.14, 5.33], ["Ru", 8.09, -10.92, 7.46], ["Ru", 6.75, -10.13, 9.6], ["Ru", 8.09, -10.91, 11.72], ["Ru", 6.74, -10.12, 13.86], ["Ru", -2.68, -10.84, 7.44], ["Ru", 5.35, -7.72, -3.28], ["Ru", 5.33, -7.78, 1.16], ["Ru", 6.75, -8.59, 3.2], ["Ru", 5.4, -7.79, 5.35], ["Ru", 6.73, -8.58, 7.45], ["Ru", 5.41, -7.8, 9.61], ["Ru", 6.74, -8.57, 11.74], ["Ru", 5.38, -7.79, 13.87], ["Ru", -4.06, -8.56, 7.47], ["Ru", 4.06, -5.46, -3.26], ["Ru", 5.37, -6.16, -1.08], ["Ru", 4.04, -5.46, 1.07], ["Ru", 5.4, -6.23, 3.22], ["Ru", 4.04, -5.47, 5.37], ["Ru", 5.38, -6.25, 7.5], ["Ru", 4.04, -5.46, 9.63], ["Ru", 5.4, -6.23, 11.76], ["Ru", 9.44, -14.8, 5.33], ["Ru", 10.79, -15.57, 7.46], ["Ru", -2.67, -12.45, 5.26], ["Ru", 4.12, -3.91, -1.11], ["Ru", 2.74, -3.11, 1.09], ["Ru", 4.01, -3.97, 3.22], ["Ru", 2.74, -3.22, 5.35], ["Ru", 4.03, -3.91, 7.53], ["Ru", 8.1, -12.5, 1.11], ["Ru", 9.45, -13.26, 3.22], ["Ru", 1.34, -0.77, 1.06], ["Ru", 2.68, -1.58, 3.14], ["Ru", 8.16, -10.99, -0.98], ["Ru", -0.01, -17.13, 1.05], ["Ru", 6.75, -8.52, -5.41], ["Ru", 10.79, -12.47, 5.34], ["Ru", 1.34, -13.26, -1.07], ["Ru", 9.45, -10.13, 1.1], ["Ru", 10.79, -10.91, 3.21], ["Ru", 9.44, -10.15, 5.33], ["Ru", 10.78, -10.92, 7.46], ["Ru", 9.42, -10.2, 9.59], ["Ru", 0.0, -10.91, 3.2], ["Ru", 8.16, -7.71, -3.25], ["Ru", 9.53, -8.58, -1.05], ["Ru", 8.17, -7.76, 1.15], ["Ru", 9.46, -8.59, 3.22], ["Ru", 8.09, -7.81, 5.32], ["Ru", 9.41, -8.59, 7.4], ["Ru", 8.01, -7.79, 9.61], ["Ru", -1.39, -8.59, 3.25], ["Ru", 1.35, -14.82, 5.3], ["Ru", 8.14, -6.13, -1.07], ["Ru", 6.76, -5.47, 1.05], ["Ru", 8.09, -6.22, 3.22], ["Ru", 6.71, -5.53, 5.35], ["Ru", 8.09, -6.24, 7.48], ["Ru", 6.73, -5.47, 9.64], ["Ru", 8.08, -6.24, 11.75], ["Ru", 12.14, -14.81, 5.34], ["Ru", 2.69, -15.58, -1.08], ["Ru", 5.4, -3.14, 1.01], ["Ru", 6.77, -4.0, 3.14], ["Ru", 5.32, -3.15, 5.42], ["Ru", 6.71, -3.93, 7.56], ["Ru", 10.78, -12.47, 1.1], ["Ru", 12.13, -13.25, 3.22], ["Ru", -1.38, -10.1, 9.53], ["Ru", 9.48, -10.08, -3.15], ["Ru", 10.8, -10.91, -1.05], ["Ru", 12.15, -10.15, 5.32], ["Ru", 2.69, -10.93, -1.07], ["Ru", 10.8, -7.8, 1.08], ["Ru", 12.15, -8.58, 3.2], ["Ru", 10.79, -7.79, 5.33], ["Ru", 1.4, -8.6, -1.14], ["Ru", 9.46, -5.45, 1.05], ["Ru", 10.8, -6.25, 3.17], ["Ru", 9.47, -5.53, 5.32], ["Ru", 10.74, -6.27, 7.44], ["Ru", 9.38, -5.41, 9.62], ["Ru", -0.01, -6.2, 3.29], ["Ru", 2.7, -12.47, 9.6], ["Ru", 9.49, -3.92, 3.11], ["Ru", 9.38, -3.93, 7.5], ["Ru", 8.09, -3.12, 9.61], ["Ru", -1.38, -3.91, 3.22], ["Ru", 6.72, -0.67, 5.42], ["Ru", 8.1, -1.51, 7.54], ["Ru", 12.13, -10.13, 1.08], ["Ru", 13.48, -10.91, 3.19], ["Ru", 5.41, -17.14, 5.33], ["Ru", 12.13, -8.54, -1.04], ["Ru", 13.5, -7.78, 1.06], ["Ru", 4.04, -8.57, -5.36], ["Ru", 6.75, -14.8, 9.58], ["Ru", 13.5, -6.23, 3.17], ["Ru", 12.14, -5.49, 5.24], ["Ru", 2.74, -6.3, -1.08], ["Ru", 10.84, -3.07, 5.27], ["Ru", 4.09, -10.05, 13.86], ["Ru", 10.76, -1.48, 7.47], ["Ru", 14.83, -10.11, 1.06], ["Ru", 5.34, -10.93, -5.41], ["I", 0.0, -7.81, 1.09], ["I", 6.77, -8.42, -0.9], ["I", 6.73, -10.29, -3.32], ["I", 5.39, -1.55, 3.17], ["I", 8.11, -3.11, 5.31], ["I", 1.35, -3.89, -1.08]]}, "run_times": ["relaxations with the learned potential PET-MAD, and not DFT, 4 runs (192 atoms): 30 to 41 s each on 4 vCPUs (AMD EPYC).", "PBEsol relaxation, in VASP, 4 runs (192 atoms): 1,174 to 2,777 s each on 32 vCPUs (AMD EPYC).", "r²SCAN single point with optical matrix elements, in VASP, 6 runs (192 atoms): 1,785 to 4,828 s each on 32 vCPUs (AMD EPYC, Intel Xeon).", "PBEsol single point with optical matrix elements, in VASP, 6 runs (192 atoms): 1,512 to 3,994 s each on 32 vCPUs (AMD EPYC, Intel Xeon).", "LDA single point with optical matrix elements, in VASP, 6 runs (192 atoms): 1,938 to 3,692 s each on 32 vCPUs (AMD EPYC)."]}